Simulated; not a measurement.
{"formula": "Li2GaAlSi2O8·2H2O", "space_group": "P2_1", "property": "band gap", "method": {"name": "HSE06, without phonons or spin–orbit coupling, but for the values that name the coupling", "program": "dft"}, "notes": ["HSE06's band edges were sought on its k-mesh, at points where the ground state's bands lie at or near their edges, and where its own levels pointed to a narrower gap. So a place that symmetry doesn't fix is usually taken from those bands, and is only rough.", "Coordinates of k are in the reciprocal axes of the conventional cell."], "structure": {"cell": {"a": 8.148, "b": 4.983, "c": 10.566, "beta": 90.06}, "sites": [["Li", "2a", 0.1787, 0, 0.3085], ["Li", "2a", 0.314, 0.9974, 0.8114], ["Ga", "2a", 0.4161, 0.4942, 0.6531], ["Al", "2a", 0.0833, 0.4909, 0.1543], ["H", "2a", 0.0453, 0.878, 0.5163], ["H", "2a", 0.1675, 0.1278, 0.5191], ["H", "2a", 0.3309, 0.1165, 0.028], ["H", "2a", 0.454, 0.8705, 0.0194], ["Si", "2a", 0.1254, 0.4897, 0.8579], ["Si", "2a", 0.3704, 0.4915, 0.3549], ["O", "2a", 0.0425, 0.8315, 0.1832], ["O", "2a", 0.0764, 0.0442, 0.4743], ["O", "2a", 0.1017, 0.8083, 0.8282], ["O", "2a", 0.1642, 0.4297, 0.0051], ["O", "2a", 0.2234, 0.3737, 0.2671], ["O", "2a", 0.2771, 0.371, 0.7751], ["O", "2a", 0.3259, 0.4169, 0.5003], ["O", "2a", 0.3873, 0.813, 0.33], ["O", "2a", 0.4177, 0.0348, 0.9783], ["O", "2a", 0.455, 0.8507, 0.6838]], "relaxed_in": "r²SCAN", "starting_structure": "a calculated one from the Materials Project"}, "values": {"band_gap_eV": 6.41, "gap_type": "indirect", "valence_top_at": "near k = (0.5, 0.43, 0)", "conduction_bottom_at": "Γ", "least_direct_gap_eV": 6.47, "least_direct_gap_at": "Γ", "band_gap_with_spin_orbit_eV": 6.41}, "ground_state": {"method": "r²SCAN", "program": "dft", "energy_above_hull_meV_per_atom": 8, "band_gap_eV": 5.22, "magnetic_order": "none"}, "notes_on_the_results": {"notes": ["Spin–orbit coupling doesn't change the gap in r²SCAN on this structure, and so is taken not to change HSE06's."], "on_the_method": {"known_error": "In our tests on 19 crystals other than halides to which it gave over 6 eV, HSE06 missed the measured gap, mostly an edge of absorption, by 0.65 eV on average, and was usually too narrow."}}, "run_times": {"this_property": ["HSE06 single point with band energies (40 atoms, 18 k-points, bands at 7 k-points): 50 s on 16 vCPUs (Intel Xeon).", "r²SCAN+SOC single point with band energies (40 atoms, 24 k-points, with a search for the band edges over many further k-points): 3.0 min on 16 vCPUs (Intel Xeon).", "Together these used 62 vCPU-minutes.", "Of these, the runs added for a study of the band edges with spin–orbit coupling (methods run: r²SCAN+SOC) used 49 vCPU-minutes.", "A calculation may also rest on runs that weren't added for it."]}}